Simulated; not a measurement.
{"formula": "Sr2Au2Zn", "space_group": "Immm", "property": "Bader charges", "method": {"name": "r²SCAN, with Bader's analysis of the density", "program": "our DFT code", "known_error": "In our tests on over 100 crystals, our DFT code's and VASP's mean charges of an element differed by 0.01 e in the median, and by about 0.3 e at most, in perchlorates, where our DFT code's match a calculation with all the electrons."}, "notes": ["A Bader charge is not an oxidation state: in a salt it's usually smaller, and in an alloy it also counts how the atoms share the space.", "Our own script averages the atoms' charges, and gives any maximum of the density on a bond between two like atoms of a non-metal or metalloid to those atoms.", "Electrons between the atoms, as in an electride, count as an atom's unless the density has a maximum there.", "The values leave out spin–orbit coupling."], "values": {"mean_charges_e": {"Sr": 1.35, "Au": -1.3, "Zn": -0.11}, "mean_basin_volumes_Å3": {"Sr": 20.6, "Au": 33.6, "Zn": 22.8}}, "structure": {"cell": {"a": 4.276, "b": 6.604, "c": 9.284}, "sites": [["Sr", "4i", 0, 0, 0.3023], ["Au", "4g", 0, 0.2492, 0], ["Zn", "2b", 0, 0.5, 0.5]], "relaxed_in": "r²SCAN", "starting_structure": "a calculated one from the Alexandria database"}, "ground_state": {"method": "r²SCAN", "program": "our DFT code", "energy_above_hull_meV_per_atom": 55, "magnetic_order": "none"}, "notes_on_the_results": {"notes": ["The remaining notes are on the crystal's structure and ground state.", "Another structure of this formula, one from Alexandria in space group C2/m, lies 40 meV per atom below the crystal."]}, "run_times": {"this_property": ["Our DFT code, r²SCAN single point with Bader charges (5 atoms, 720 k-points): 29 s on 4 vCPUs (Intel Xeon)."]}}